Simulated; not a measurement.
{"formula": "Cu3Ga2", "space_group": "C2/m", "property": "optical response and colour of a metal", "method": {"name": "r²SCAN", "program": "dft", "known_error": "In our tests on 21 metals, its reflectance near 633 nm missed the measured one by 4 percentage points in the median, but by 19 to 28 in copper, TiN and AuAl₂, and in an earlier test by 38 in VN."}, "notes": ["The spectrum is that of independent particles, without local fields or spin–orbit coupling. The free electrons' damping isn't calculated, but taken as 0.1 eV. The transitions between bands are smeared by 0.1 eV, and their lifetimes, which would smooth peaks and dips, are left out.", "A reflectance is a flat surface's at normal incidence, and the colour is that of its mirror reflection in daylight. They and ε are means over polarisations. The film is free-standing and has that mean ε, and the sunlight is AM1.5G. The sphere is far smaller than the wavelength, and a value for a range is a mean over photon energy.", "r²SCAN puts the filled d bands of Cu too high, so any transitions from them begin too low, in a true metal by some tenths of an eV.", "The lowest plasmon is taken as the first energy at which ε₁ rises through zero with an ε₂ under 2, or under 5 if that zero is sharp. The strongest peak of energy loss can lie far higher. Over 8 eV ε₁ often grazes zero, so the plasmon can be many eV wide, and another zero could have counted. Its energy hasn't been tested against measurement."], "structure": {"cell": {"a": 8.191, "b": 3.655, "c": 5.913, "beta": 133.68}, "sites": [["Cu", "2a", 0, 0, 0], ["Cu", "4i", 0.4027, 0, 0.6047], ["Ga", "4i", 0.203, 0, 0.7922]], "relaxed_in": "r²SCAN", "starting_structure": "a calculated one from the Alexandria database"}, "values": {"unscreened_plasma_energy_of_free_electrons_eV": 8.31, "least_unscreened_plasma_energy_over_polarisations_eV": 7.84, "polarisation_of_plasmon_and_onset": "none, as they are those of the mean ε", "lowest_plasmon_eV": 15.57, "interband_onset_eV": null, "reflectance_percent": {"450 nm": 68, "550 nm": 70, "633 nm": 73, "650 nm": 74}, "permittivity_at_633_nm": {"ε1": -16, "ε2": 17}, "interband_ε2": {"0.5 eV": 58, "0.75 eV": 39, "1 eV": 26, "1.25 eV": 26, "1.5 eV": 23, "2 eV": 16, "3 eV": 9.2, "5 eV": 8.9}, "plasmonic_quality_−ε1/ε2_at_633_nm": 0.95, "colour_CIELAB": {"L*": 87, "a*": 0, "b*": 2, "C*": 2}, "sunlight_absorbed_by_an_opaque_piece_percent": 23, "daylight_through_a_10_nm_film_percent": 22, "width_of_hyperbolic_range_eV": 0.0, "absorption_of_a_small_sphere_in_water_um2_per_um3": {"400 to 700 nm": 15, "700 to 1350 nm": 2.8}, "mean_interband_ε2_from_800_to_2500_nm": 33}, "ground_state": {"method": "r²SCAN", "program": "dft", "energy_above_hull_meV_per_atom": 70, "magnetic_order": "none"}, "notes_on_the_results": {"notes": ["The free electrons' plasma energy is 8.31 eV (8.7 nearly perpendicular to the bc plane, 8.4 along b and 7.8 at 6° from c). With the transitions between bands, the lowest plasmon lies at 15.57 eV, where the mean ε₁ rises through zero and ε₂, with the free electrons' part, is 0.76.", "Up to 8 eV, the mean ε₂ of the transitions between bands has a local peak of 9.8 at 4.7 eV. It is already over 1 at 0.3 eV, the lowest energy that is looked at, so no onset is given. A clear window, in which it stays under 1 just above the plasmon, is looked for only where the plasmon lies under 5 eV.", "At 633 nm, by axis, ε is −24 + 15i at 62° from a, −17 + 17i along b and −8.1 + 20i at 18° from c. Depending on the polarisation, the reflectance runs from 63 to 82%, a contrast of 19 points.", "The absorption of a small sphere of it in water has no strong, clear peak between 0.5 and 5 eV, but rises to 60 μm² per μm³ by 5 eV. The sphere's plasmon needs ε₁ near −3.5 and a small ε₂."]}, "run_times": {"this_property": ["r²SCAN single point with independent-particle optics (5 atoms, 900 k-points, 450-point k-mesh for the optics, 64 bands, k·p interpolation between the k-points): 73 s on 4 vCPUs (AMD EPYC)."]}}